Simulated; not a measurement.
{"formula": "Sr3Ca2(PO4)3F", "space_group": "P1", "property": "electric field gradients and quadrupole couplings", "method": {"name": "r²SCAN", "program": "dft", "known_error": "In our tests on 74 crystals, 83 quadrupole couplings of various elements lay typically 10% from the measured ones, and within 25% four times in five, though small ones can be far off."}, "notes": ["The gradients are for atoms at rest. Vzz is the tensor's principal value of largest size. A coupling is the size of eQVzz/h, for the isotope's tabulated quadrupole moment Q (Stone, IAEA, INDC(NDS)-0833, 2021). A site's number counts its element's sites in the structure's order.", "The remaining notes are on the crystal's structure and ground state.", "The gap in r²SCAN is typically 20 to 30% too narrow, by our tests."], "caution": "Some of these results are doubtful; see the notes after them.", "structure": {"cell": {"a": 7.127, "b": 9.553, "c": 9.577, "alpha": 119.84, "beta": 90.12, "gamma": 90.12}, "sites": [["Sr", "1a", 0, 0, 0], ["Sr", "1a", -0.002, 0.7781, 0.2656], ["Sr", "1a", 0.2501, 0.3508, 0.92], ["Sr", "1a", 0.4962, 0.0334, 0.4917], ["Sr", "1a", 0.7506, 0.6848, 0.5826], ["Sr", "1a", 1.0061, 0.2757, 0.4914], ["Ca", "1a", 0.2522, 0.6954, 0.5829], ["Ca", "1a", 0.5054, 0.2616, 0.2432], ["Ca", "1a", 0.5008, 0.7635, 0.994], ["Ca", "1a", 0.7469, 0.3535, 0.9189], ["P", "1a", -0.0004, 0.0522, 0.6542], ["P", "1a", 0.005, 0.6193, 0.8806], ["P", "1a", 0.0064, 0.3863, 0.2226], ["P", "1a", 0.5064, 0.4157, 0.6178], ["P", "1a", 0.504, 0.9861, 0.8508], ["P", "1a", 0.5019, 0.6465, 0.2801], ["O", "1a", 0.0198, 0.6769, 0.7566], ["O", "1a", 0.0149, 0.869, 0.5892], ["O", "1a", 0.0248, 0.5103, 0.4036], ["O", "1a", 0.1804, 0.1174, 0.6188], ["O", "1a", 0.1857, 0.2828, 0.1603], ["O", "1a", 0.1832, 0.6658, 0.9867], ["O", "1a", 0.3284, 0.7566, 0.33], ["O", "1a", 0.3489, 0.3248, 0.4947], ["O", "1a", 0.3318, 0.9356, 0.9125], ["O", "1a", 0.4872, 0.9054, 0.6659], ["O", "1a", 0.471, 0.5995, 0.7086], ["O", "1a", 0.4881, 0.5436, 0.3636], ["O", "1a", 0.519, 0.1717, 0.9325], ["O", "1a", 0.5203, 0.3526, 0.7376], ["O", "1a", 0.5144, 0.5408, 0.0955], ["O", "1a", 0.6864, 0.3828, 0.5182], ["O", "1a", 0.6777, 0.9141, 0.8879], ["O", "1a", 0.6766, 0.7552, 0.3469], ["O", "1a", 0.8352, 0.0873, 0.572], ["O", "1a", 0.8383, 0.2729, 0.1941], ["O", "1a", 0.8341, 0.6983, 0.9914], ["O", "1a", 0.9708, 0.1429, 0.8384], ["O", "1a", 0.9821, 0.434, 0.7945], ["O", "1a", 0.9772, 0.4742, 0.1255], ["F", "1a", 0.0531, 0.0189, 0.256], ["F", "1a", 0.5343, 0.0112, 0.2254]], "relaxed_in": "r²SCAN", "starting_structure": "a calculated one from the Materials Project"}, "values": {"sites": {"Sr1": {"Vzz_1e21_V_per_m2": -4.57, "asymmetry": 0.7, "isotope": "87Sr", "quadrupole_coupling_size_MHz": 33.7, "highest_NQR_line_MHz": 5.39}, "Sr2": {"Vzz_1e21_V_per_m2": -5.14, "asymmetry": 0.65, "isotope": "87Sr", "quadrupole_coupling_size_MHz": 37.9, "highest_NQR_line_MHz": 6.1}, "Sr3": {"Vzz_1e21_V_per_m2": -4.1, "asymmetry": 0.39, "isotope": "87Sr", "quadrupole_coupling_size_MHz": 30.2, "highest_NQR_line_MHz": 4.98}, "Sr4": {"Vzz_1e21_V_per_m2": -3.3, "asymmetry": 0.64, "isotope": "87Sr", "quadrupole_coupling_size_MHz": 24.3, "highest_NQR_line_MHz": 3.92}, "Sr5": {"Vzz_1e21_V_per_m2": -2.99, "asymmetry": 0.47, "isotope": "87Sr", "quadrupole_coupling_size_MHz": 22.1, "highest_NQR_line_MHz": 3.61}, "Sr6": {"Vzz_1e21_V_per_m2": -5.78, "asymmetry": 0.2, "isotope": "87Sr", "quadrupole_coupling_size_MHz": 42.6, "highest_NQR_line_MHz": 7.08}, "Ca1": {"Vzz_1e21_V_per_m2": -2.3, "asymmetry": 0.41, "isotope": "43Ca", "quadrupole_coupling_size_MHz": 2.27, "highest_NQR_line_MHz": 0.478}, "Ca2": {"Vzz_1e21_V_per_m2": 1.65, "asymmetry": 0.81, "isotope": "43Ca", "quadrupole_coupling_size_MHz": 1.62, "highest_NQR_line_MHz": 0.324}, "Ca3": {"Vzz_1e21_V_per_m2": -1.7, "asymmetry": 0.6, "isotope": "43Ca", "quadrupole_coupling_size_MHz": 1.68, "highest_NQR_line_MHz": 0.346}, "Ca4": {"Vzz_1e21_V_per_m2": -2.92, "asymmetry": 0.08, "isotope": "43Ca", "quadrupole_coupling_size_MHz": 2.88, "highest_NQR_line_MHz": 0.617}, "P1": {"Vzz_1e21_V_per_m2": -0.22, "asymmetry": 0.86}, "P2": {"Vzz_1e21_V_per_m2": 0.21, "asymmetry": 0.75}, "P3": {"Vzz_1e21_V_per_m2": 0.182, "asymmetry": 0.46}, "P4": {"Vzz_1e21_V_per_m2": 0.36, "asymmetry": 0.61}, "P5": {"Vzz_1e21_V_per_m2": 0.24, "asymmetry": 0.26}, "P6": {"Vzz_1e21_V_per_m2": 0.46, "asymmetry": 0.14}, "O1": {"Vzz_1e21_V_per_m2": 8.07, "asymmetry": 0.16, "Vzz_axis": "towards a neighbouring P", "isotope": "17O", "quadrupole_coupling_size_MHz": 4.99, "highest_NQR_line_MHz": 1.49}, "O2": {"Vzz_1e21_V_per_m2": 7.98, "asymmetry": 0.13, "Vzz_axis": "towards a neighbouring P", "isotope": "17O", "quadrupole_coupling_size_MHz": 4.94, "highest_NQR_line_MHz": 1.48}, "O3": {"Vzz_1e21_V_per_m2": 7.99, "asymmetry": 0.15, "Vzz_axis": "towards a neighbouring P", "isotope": "17O", "quadrupole_coupling_size_MHz": 4.94, "highest_NQR_line_MHz": 1.48}, "O4": {"Vzz_1e21_V_per_m2": 7.67, "asymmetry": 0.17, "Vzz_axis": "towards a neighbouring P", "isotope": "17O", "quadrupole_coupling_size_MHz": 4.75, "highest_NQR_line_MHz": 1.42}, "O5": {"Vzz_1e21_V_per_m2": 8.0, "asymmetry": 0.12, "Vzz_axis": "towards a neighbouring P", "isotope": "17O", "quadrupole_coupling_size_MHz": 4.95, "highest_NQR_line_MHz": 1.48}, "O6": {"Vzz_1e21_V_per_m2": 7.9, "asymmetry": 0.12, "Vzz_axis": "towards a neighbouring P", "isotope": "17O", "quadrupole_coupling_size_MHz": 4.89, "highest_NQR_line_MHz": 1.46}, "O7": {"Vzz_1e21_V_per_m2": 7.7, "asymmetry": 0.19, "Vzz_axis": "towards a neighbouring P", "isotope": "17O", "quadrupole_coupling_size_MHz": 4.77, "highest_NQR_line_MHz": 1.42}, "O8": {"Vzz_1e21_V_per_m2": 7.64, "asymmetry": 0.21, "Vzz_axis": "towards a neighbouring P", "isotope": "17O", "quadrupole_coupling_size_MHz": 4.73, "highest_NQR_line_MHz": 1.41}, "O9": {"Vzz_1e21_V_per_m2": 7.58, "asymmetry": 0.15, "Vzz_axis": "towards a neighbouring P", "isotope": "17O", "quadrupole_coupling_size_MHz": 4.69, "highest_NQR_line_MHz": 1.4}, "O10": {"Vzz_1e21_V_per_m2": 7.73, "asymmetry": 0.13, "Vzz_axis": "towards a neighbouring P", "isotope": "17O", "quadrupole_coupling_size_MHz": 4.79, "highest_NQR_line_MHz": 1.43}, "O11": {"Vzz_1e21_V_per_m2": 7.78, "asymmetry": 0.16, "Vzz_axis": "towards a neighbouring P", "isotope": "17O", "quadrupole_coupling_size_MHz": 4.82, "highest_NQR_line_MHz": 1.44}, "O12": {"Vzz_1e21_V_per_m2": 7.71, "asymmetry": 0.22, "Vzz_axis": "towards a neighbouring P", "isotope": "17O", "quadrupole_coupling_size_MHz": 4.77, "highest_NQR_line_MHz": 1.42}, "O13": {"Vzz_1e21_V_per_m2": 8.17, "asymmetry": 0.22, "Vzz_axis": "towards a neighbouring P", "isotope": "17O", "quadrupole_coupling_size_MHz": 5.06, "highest_NQR_line_MHz": 1.5}, "O14": {"Vzz_1e21_V_per_m2": 8.16, "asymmetry": 0.09, "Vzz_axis": "towards a neighbouring P", "isotope": "17O", "quadrupole_coupling_size_MHz": 5.05, "highest_NQR_line_MHz": 1.51}, "O15": {"Vzz_1e21_V_per_m2": 8.0, "asymmetry": 0.23, "Vzz_axis": "towards a neighbouring P", "isotope": "17O", "quadrupole_coupling_size_MHz": 4.95, "highest_NQR_line_MHz": 1.47}, "O16": {"Vzz_1e21_V_per_m2": 7.41, "asymmetry": 0.17, "Vzz_axis": "towards a neighbouring P", "isotope": "17O", "quadrupole_coupling_size_MHz": 4.59, "highest_NQR_line_MHz": 1.37}, "O17": {"Vzz_1e21_V_per_m2": 7.56, "asymmetry": 0.1, "Vzz_axis": "towards a neighbouring P", "isotope": "17O", "quadrupole_coupling_size_MHz": 4.68, "highest_NQR_line_MHz": 1.4}, "O18": {"Vzz_1e21_V_per_m2": 7.59, "asymmetry": 0.24, "Vzz_axis": "towards a neighbouring P", "isotope": "17O", "quadrupole_coupling_size_MHz": 4.7, "highest_NQR_line_MHz": 1.39}, "O19": {"Vzz_1e21_V_per_m2": 7.81, "asymmetry": 0.22, "Vzz_axis": "towards a neighbouring P", "isotope": "17O", "quadrupole_coupling_size_MHz": 4.84, "highest_NQR_line_MHz": 1.44}, "O20": {"Vzz_1e21_V_per_m2": 8.11, "asymmetry": 0.18, "Vzz_axis": "towards a neighbouring P", "isotope": "17O", "quadrupole_coupling_size_MHz": 5.02, "highest_NQR_line_MHz": 1.5}, "O21": {"Vzz_1e21_V_per_m2": 8.0, "asymmetry": 0.18, "Vzz_axis": "towards a neighbouring P", "isotope": "17O", "quadrupole_coupling_size_MHz": 4.95, "highest_NQR_line_MHz": 1.48}, "O22": {"Vzz_1e21_V_per_m2": 7.76, "asymmetry": 0.1, "Vzz_axis": "towards a neighbouring P", "isotope": "17O", "quadrupole_coupling_size_MHz": 4.8, "highest_NQR_line_MHz": 1.44}, "O23": {"Vzz_1e21_V_per_m2": 7.73, "asymmetry": 0.11, "Vzz_axis": "towards a neighbouring P", "isotope": "17O", "quadrupole_coupling_size_MHz": 4.79, "highest_NQR_line_MHz": 1.43}, "O24": {"Vzz_1e21_V_per_m2": 7.88, "asymmetry": 0.07, "Vzz_axis": "towards a neighbouring P", "isotope": "17O", "quadrupole_coupling_size_MHz": 4.88, "highest_NQR_line_MHz": 1.46}, "F1": {"Vzz_1e21_V_per_m2": -0.43, "asymmetry": 0.69}, "F2": {"Vzz_1e21_V_per_m2": 1.8, "asymmetry": 0.79}}}, "ground_state": {"method": "r²SCAN", "program": "dft", "energy_above_hull_meV_per_atom": 4, "magnetic_order": "none"}, "notes_on_the_results": {"notes": ["By Löwdin's projections, O13's p orbital along the axis of Vzz holds 1.55 electrons, and the two across it 1.77 each on average; O14's p orbital along the axis of Vzz holds 1.55 electrons, and the two across it 1.77 each on average; O20's p orbital along the axis of Vzz holds 1.56 electrons, and the two across it 1.77 each on average. These counts move charge from anions to cations, so they compare only between sites with like neighbours, and to about 0.03 electron. In our tests such counts followed large changes of a gradient, but not always those of about 10%.", "Where the asymmetry is near 1, Vzz's sign and axis say little."]}, "run_times": {"this_property": ["r²SCAN single point with electric field gradients (42 atoms, 80 k-points): 57 s on 16 vCPUs (AMD EPYC).", "r²SCAN single point (42 atoms, 80 k-points): 68 s on 16 vCPUs (AMD EPYC).", "Together these used 33 vCPU-minutes."]}}